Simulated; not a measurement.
{"formula": "CrTe5", "space_group": "P2/m", "property": "magnetic ground state among collinear orders", "method": {"name": "r²SCAN+rVV10", "program": "dft", "known_error": "On metals of V to Ni other than oxides and halides in our tests, it told rightly whether a magnet has a net moment or is an antiferromagnet in 82 of 96, made strong magnets' net moments 14% too large on average, and gave moments to 13 of 22 that have no magnetic order. Its competing phases and elements may have used one too. Put on one zero, their energies agreed within 0.13 meV per atom in nine of ten, but about one magnetic run in fifty ended in another state."}, "notes": ["The moments are spins alone, and a site's is that within a sphere whose radius is about 0.4 of its atom's shortest bond.", "A label such as Te1 counts that element's sites, in the structure's order.", "The values with spin–orbit coupling rest on a further run, with no atom moved and the spins started along c. All the others leave it out.", "Plain r²SCAN's moments in the antiferromagnetic metals that we tested were about right where the measured ones are large, but 1 to 2 μB too high where those are about 2 μB or less. Plain r²SCAN also gives moments, small or large, to many metals that have no magnetic order."], "caution": "Some of these results are doubtful; see the notes after them.", "structure": {"cell": {"a": 5.878, "b": 4.054, "c": 7.363, "beta": 93.38}, "sites": [["Cr", "1a", 0, 0, 0], ["Te", "1f", 0, 0.5, 0.5], ["Te", "2m", 0.2769, 0, 0.3084], ["Te", "2n", 0.2667, 0.5, 0.8703]], "relaxed_in": "r²SCAN+rVV10", "starting_structure": "a calculated one from the Alexandria database"}, "values": {"magnetic_order": "antiferromagnetic", "kind_of_order_is_decided_in_this_method": true, "net_moment_μB_per_formula_unit": 0.0, "site_moments_μB": {"Cr": [3.07, -3.07], "Te1": [0.08, -0.08], "Te2": [0.1, -0.1, 0.07, -0.07], "Te3": [0.16, -0.16]}, "with_spin_orbit": {"sizes_of_spin_moments_μB": {"Cr": 3.08, "Te": 0.11}}, "without_it_on_the_same_k_points": {"sizes_of_spin_moments_μB": {"Cr": 3.07, "Te": {"from": 0.07, "to": 0.17}}}, "list_of_orders": [{"order": "parallel spins", "energy_meV_per_magnetic_atom": 0}, {"order": "the ground state's order (spins opposed in none of the Cr–Cr pairs at 4.05 Å, half at 5.96 Å and none at 7.28 Å)", "energy_meV_per_magnetic_atom": 1.6}, {"order": "spins opposed in none of the Cr–Cr pairs at 4.05 Å, all at 5.96 Å and none at 7.28 Å", "energy_meV_per_magnetic_atom": 26}, {"order": "spins opposed in none of the Cr–Cr pairs at 4.05 Å, all at 5.96 Å and all at 7.28 Å", "energy_meV_per_magnetic_atom": 45}, {"order": "spins opposed in all of the Cr–Cr pairs at 4.05 Å, none at 5.96 Å and none at 7.28 Å", "energy_meV_per_magnetic_atom": 97}]}, "ground_state": {"method": "r²SCAN+rVV10", "program": "dft", "energy_above_hull_meV_per_atom": 50}, "notes_on_the_results": {"notes": ["By their coarse meshes of k-points, the list's energies can be several meV off.", "Spins are parallel out to 4.05 Å, and opposed in half of the Cr–Cr pairs at 5.88 Å and in half at 7.14 Å. The spins form (100) layers 5.9 Å apart, two up and two down.", "This is the lowest state found from nine collinear starts. The list's distances and energies, per Cr, are from rougher runs with fewer k-points, on the structure relaxed from parallel spins. With the two compared states relaxed and with the full k-points, this state lies 10.4 meV per Cr below parallel spins. The list leaves out further states, from +58 up.", "In its magnetic order, a distortion shifts atoms by up to 0.01 Å, which is averaged out in the structure that is given."]}}